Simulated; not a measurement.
{"material": "amorphous Zr₅₈Hf₄₂ oxynitride with 20% N", "nominal_atomic_percent": {"Hf": 14.9, "N": 12.9, "O": 51.61, "Zr": 20.58}, "how_its_cells_were_made": "The learned potential PET-MAD-S 1.6 cooled 6 melts of about 99 atoms (starting temperature 4100 to 4500 K) at 91 to 280 K/ps, with its pressure corrected to DFT's, to 45% of their starting temperature, and then to 300 K in a few ps. VASP, in r²SCAN+rVV10 without spin, then relaxed each glass's atoms and volume at 0 K. Springs kept the hot anions from pairing. So fast a quench leaves more disorder than a real glass has, and the composition may really crystallise or unmix.", "cell": "Number 5 of 6. One cell's values scatter about the glass's.", "atoms_in_the_cell": {"Hf": 14, "N": 12, "O": 50, "Zr": 20}, "structure": {"method": "A learned potential's quench, last relaxed in r²SCAN+rVV10 by our DFT code.", "cubic_cell_side_angstrom": 10.606, "positions_angstrom": {"Hf": [[7.9, 0.2, 1.44], [4.91, 1.94, 7.24], [9.7, 4.03, 8.2], [0.82, 1.3, 6.4], [3.69, 3.74, 9.23], [10.36, 2.84, 2.69], [6.8, 8.35, 6.22], [3.26, 9.85, 5.64], [6.66, 5.22, 7.26], [7.91, 0.58, 7.81], [8.62, 2.43, 5.36], [3.34, 2.39, 3.85], [1.28, 7.52, 5.81], [2.79, 1.69, 0.84]], "N": [[6.65, 9.53, 0.33], [10.32, 7.09, 1.1], [3.62, 1.65, 9.52], [3.04, 6.19, 6.38], [5.54, 3.72, 8.16], [1.32, 0.33, 0.18], [0.0, 3.24, 6.56], [8.72, 2.29, 8.78], [3.86, 0.16, 3.93], [6.21, 1.2, 8.73], [9.21, 9.57, 2.44], [6.96, 1.49, 6.24]], "O": [[0.07, 4.64, 1.69], [9.17, 10.37, 10.37], [7.81, 4.06, 1.0], [7.0, 6.82, 1.0], [4.84, 6.87, 9.98], [2.54, 6.13, 1.54], [5.67, 7.1, 7.6], [10.27, 5.71, 9.41], [4.82, 7.69, 2.21], [6.46, 10.02, 2.85], [0.05, 7.92, 4.22], [9.42, 1.84, 1.3], [7.85, 4.9, 9.04], [7.45, 9.18, 7.99], [2.67, 3.74, 0.41], [3.19, 4.41, 4.29], [10.28, 8.62, 6.64], [5.73, 5.04, 5.56], [4.4, 2.46, 2.15], [0.75, 5.62, 4.5], [8.31, 6.64, 3.58], [1.66, 2.23, 2.49], [8.09, 6.78, 6.54], [9.44, 0.68, 6.31], [7.18, 2.05, 3.54], [4.16, 9.29, 9.14], [8.27, 4.26, 6.41], [0.6, 0.69, 8.29], [5.28, 4.17, 0.17], [5.26, 9.81, 6.11], [2.42, 8.6, 7.28], [2.95, 0.66, 7.06], [0.17, 6.09, 6.92], [7.83, 9.53, 4.99], [3.03, 3.37, 7.36], [5.41, 5.09, 2.78], [3.87, 10.59, 1.16], [5.9, 7.58, 4.53], [4.78, 2.18, 5.22], [0.48, 3.37, 9.66], [2.67, 5.64, 9.19], [9.18, 3.94, 3.99], [1.63, 8.73, 2.09], [9.93, 1.37, 4.06], [1.22, 10.2, 5.22], [0.75, 8.58, 9.4], [2.96, 8.07, 4.47], [6.53, 1.71, 0.73], [8.47, 7.42, 9.62], [1.83, 2.44, 5.1]], "Zr": [[8.72, 5.84, 0.43], [6.02, 0.54, 4.53], [4.38, 6.05, 4.66], [5.21, 0.19, 10.18], [3.54, 9.21, 2.58], [0.02, 9.19, 0.82], [3.64, 7.16, 8.18], [9.81, 9.83, 4.5], [6.27, 3.33, 2.16], [9.97, 7.58, 8.28], [1.85, 4.34, 6.0], [6.9, 3.07, 9.7], [2.22, 10.25, 8.94], [1.23, 5.14, 0.06], [9.26, 5.72, 5.04], [10.3, 1.48, 10.02], [6.96, 7.97, 2.79], [0.9, 6.76, 2.66], [4.54, 5.9, 1.11], [6.57, 8.01, 9.71]]}}, "density": {"method": "The volume that VASP's r²SCAN+rVV10 gave after the learned potential's quench.", "known_error": "It was 4% from the measured density (root mean square) in 45 oxide glasses and dense films.", "g_per_cm3": 7.36}, "thermal_conductivity": {"method": "Calculated by the harmonic theory of Allen and Feldman, in r²SCAN+rVV10 without spin, by our plane-wave PAW DFT code. That relaxed the cell's atoms again at its volume, to 0.003 eV/Å, and found its force constants by perturbation theory, at 500 eV and Γ. They were interpolated to 4×4×4 wavevectors, with the long-ranged forces of the Born charges. A mode's diffusivity sums its couplings to the others by the heat flux, and we gave that sum's delta function a Gaussian's standard deviation of 1.1 meV, which is four spacings of the lower half of the modes. The modes have Bose–Einstein statistics, and the structure is frozen at every temperature. Anharmonicity, the long free paths of sound waves, any electrons' heat and a film's interfaces are left out.", "known_error": "It usually reads low, and it failed its check on films. For about 55 bulk oxide glasses at room temperature, it gave a median 0.8 of the measured value, and 0.65 to 1.1 for eight in ten. About a quarter of those were measured as diffusivities, which we multiplied by our own heat capacities. For 19 oxide and nitride films the median was 0.8 too, but that range was 0.5 to 1.6, and it predicted the changes between one laboratory's films no better than assuming none. In–Zn and In–Ga–Zn oxides read 0.45 to 0.75, and no oxide of Hf or Zr could be checked. Other temperatures are nearly unchecked, and the cold values can be much lower still, as Si₃N₄'s was at 100 K.", "at_300_k_w_per_m_k": 0.948, "along_x_y_and_z_at_300_k_w_per_m_k": [0.936, 0.939, 0.969], "by_temperature_w_per_m_k": {"100 K": 0.47, "150 K": 0.654, "200 K": 0.788, "250 K": 0.882, "300 K": 0.948, "400 K": 1.03, "500 K": 1.07, "600 K": 1.1}}, "dielectric_response": {"method": "Perturbation theory in r²SCAN+rVV10 by our DFT code, on a shifted 2×2×2 mesh, with the ions' part from the harmonic modes at Γ. One soft mode can dominate that part in a cell.", "known_error": "These weren't themselves checked against measurements. In 356 oxide cells both constants were a median 2% above those of a method in VASP, whose static constant erred by about 25% against measured oxides. That one was 1.6 to 1.8 times too high for five of nine films with much La or Zr, and only 0.4 to 0.6 of the four highest measured constants, those of Nb₂O₅, SrTa₂O₆, LaLuO₃ and a bismuth borate.", "electronic_dielectric_constant": 5.4, "static_dielectric_constant": 29.2, "mean_born_charges_e": {"Hf": 5.02, "N": -3.3, "O": -2.7, "Zr": 5.23}}, "notes_on_the_results": {"remarks": ["1 of the 6 melts showed Bragg peaks at first, and ended amorphous only when cooled again, faster."]}, "run_times": ["r²SCAN+rVV10 relaxation, perturbation theory with a field and Allen–Feldman sums in our DFT code (96 atoms): 610 s on 16 vCPUs (AMD EPYC)."]}